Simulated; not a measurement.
{"formula": "Ba2Rh5Ga4", "space_group": "Fmmm", "property": "plasma frequency and Fermi velocity", "method": {"name": "r²SCAN", "program": "The DFT code and BoltzTraP2 26.3.1", "known_error": "In our tests on 28 metals, its plasma frequencies missed the measured ones by 13% in the median and were mostly too high, most of all in the magnets Fe and FeSn, at 1.7 and 2.6 times the measured."}, "notes": ["BoltzTraP2 interpolated the bands from 2798 irreducible k-points. The sums over the Fermi surface are at 300 K, without spin–orbit coupling. The plasma frequency is Drude's, unscreened. All electrons are taken to have one mean free path λ, which isn't calculated. Correlations that make electrons heavier are left out."], "structure": {"cell": {"a": 6, "b": 10.36, "c": 14.025}, "sites": [["Ba", "8i", 0, 0, 0.3691], ["Rh", "4a", 0, 0, 0], ["Rh", "8e", 0.25, 0.25, 0], ["Rh", "8f", 0.25, 0.25, 0.25], ["Ga", "16m", 0, 0.1611, 0.1288]], "relaxed_in": "r²SCAN", "starting_structure": "a calculated one from the Alexandria database"}, "values": {"plasma_frequency_eV": 2.96, "rms_fermi_velocity_1e5_m_per_s": 3.77, "resistivity_times_mean_free_path_1e-16_ohm_m2": 23.4, "lowest_plasma_frequency_eV": 2.19, "highest_plasma_frequency_eV": 3.74, "resistivity_times_mean_free_path_along_best_axis_1e-16_ohm_m2": 15.9, "resistivity_times_mean_free_path_along_worst_axis_1e-16_ohm_m2": 35.6}, "ground_state": {"method": "r²SCAN", "program": "dft", "energy_above_hull_meV_per_atom": 32, "magnetic_order": "none"}, "notes_on_the_results": {"notes": ["The plasma frequency is 3.74 eV along c, 2.73 along a and 2.19 along b, with a root mean square of 2.96. On their own k-mesh, these sums have 0.47 states per eV and atom at the Fermi level.", "The resistivity times λ is 15.9 × 10⁻¹⁶ Ω m² along c, 26.9 along a and 35.6 along b, with a harmonic mean of 23.4."]}, "run_times": {"this_property": ["r²SCAN single point with band energies, 10 runs (11 atoms, 245 k-points): from 11 s (bands at 77 k-points) to 67 s (bands at 1,399 k-points) on 16 vCPUs (AMD EPYC), summing to 5.3 min.", "BoltzTraP2, band interpolation and Boltzmann transport, 5 runs (11 atoms, 5 bands): from 4 s (77 irreducible k-points) to 56 s (2,798 irreducible k-points) on 4 vCPUs (AMD EPYC), summing to 77 s.", "Together these used 90 vCPU-minutes."]}}